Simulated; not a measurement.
{"step": "COH* → OH* + C*", "face": "γ-TiAl(110)", "about": "Part of a network of reactions for the thermal atomic layer deposition of TiAl on itself. The slab was cut from the crystal at rev-vdW-DF2's lattice (a = 2.808, c = 4.064 Å), and is 8.4 Å thick, with its lowest 57% of atoms held and Al outermost. Its indices are those of the usual four-atom cell, whose a is √2 times that one. In rev-vdW-DF2 it had the lowest surface energy, by only 1 to 3%, of 8 endings of 5 low-index faces that aren't polar, each in its smallest cell, at chemical potentials midway between those of the film's equilibria with its two neighbouring solids. In rev-vdW-DF2's tests of this slab with Cl, CO and an adatom, a finer k-mesh than the energies' moved an energy of adsorption by up to 0.02 eV (1.3%), a wider cell (where the site was the same) by 0.02 eV (1.4%), and more held layers by 0.09 eV (6.0%), where the percentages are of those energies' mean size. The film is taken to be this form of the crystal, though it may grow in another, or be amorphous. The clean slab has no moment in rev-vdW-DF2, but r²SCAN+rVV10 has a magnetic state that is 5 meV an atom lower, which isn't used.", "method": "Plane-wave PAW DFT in our DFT code. rev-vdW-DF2 made the structures and vibrations, from starts that learned potentials proposed, and r²SCAN+rVV10, optB88-vdW and RPBE are single points on those structures. optB88-vdW is close kin to rev-vdW-DF2, so their agreement shows little, and RPBE has no dispersion, so it binds large fragments too weakly. A star marks what is adsorbed. Each fragment is alone in its cell on a clean face, where a film that grows is crowded and rough. Energies are electronic, with no zero-point energy unless they say so. The slab is Al48Ti36, with its lowest 48 atoms held, in a cell of 1.37 nm² by 25 Å, with a dipole correction. Its k-mesh is 2×2 shifted for structures and 3×3 for energies, which are extrapolated from a Gaussian smearing of 0.2 eV. Each energy had a search for lower electronic states. rev-vdW-DF2's also tested for a magnet, and the other methods have spin only where it found one. Wavenumbers are with the slab held still, so by the reduced mass the stretch of a bond to one of its atoms is too low, by up to about half where that atom is much the lighter. Reactants and products are each at their lowest found, and apart, from runs that aren't among those timed here. Atoms count as bonded within 1.22 times the sum of their covalent radii plus 0.1 Å, and hollows of different stacking aren't told apart.", "search": "The learned potential PET-MAD began 18 scans and 40 guesses with the bonds half made, and refined the lowest, which it also tried at 24 other places. Another learned potential climbed from 32 copies of the lowest tops. DFT tried 1 of the lowest paths, and a lower one may exist. Moves between sites and conformers are taken to be faster than the step. One calculator jumped between all these structures, which is the likely cause of any warning on its trajectory's energy.", "known_errors": ["Against 15 barriers of small molecules on Ru, Rh, Ir and NiAl, derived from measurements (three are those of functionals that match molecular beams, one of them RPBE), the mean absolute error was 0.41 eV (46% of the mean size) in rev-vdW-DF2, 0.50 (55%) in r²SCAN+rVV10, 0.35 (39%) in optB88-vdW and 0.16 (18%) in RPBE. On average rev-vdW-DF2 put the 7 from the gas 0.56 eV (77%) too low, the 5 splittings on the surface 0.29 eV (31%) too low and the 3 recombinations 0.28 eV (22%) too high. In rev-vdW-DF2, 29 differences between them of over 0.2 eV (0.87 on average) were 58% off, and 86% had the right sign. So rev-vdW-DF2 missed our pass mark (0.2 eV and 25%, with differences under 50% off and 85% right in sign). RPBE met it. Trends between faces are barely tested. No measured case had a halogen, a precursor or a large ligand, or was on Mo or a silicide.", "A random 162 steps were searched again on PET-MAD alone, about three times as hard and from another seed. In rev-vdW-DF2 its top was over 0.1 eV lower (about 14% of a typical barrier) in 24, and that much higher in 11. Only 10 of the lower ones were converged saddles that lead to the products, and those were at most 0.5 eV lower.", "As a test of the program alone, VASP made r²SCAN+rVV10 single points on the same structures for 1099 steps of smaller fragments without spin. Its barriers differed from our DFT code's by a mean 0.004 eV (0.6% of their mean size), and by at most 0.03."], "outcome": "The top is a saddle that was converged on DFT's forces, with a negative curvature along its mode. DFT relaxations from its two sides gave the structures before and after it. Those could stop at 0.05 eV/Å, so either may be a shelf and no true minimum.", "top_above_the_reactants_eV": {"rev-vdW-DF2": 0.07, "r²SCAN+rVV10": 0.09, "optB88-vdW": 0.04, "RPBE": 0.06, "range": "0.05 eV, of values near zero (0.05 eV without RPBE)"}, "reaction_energy_eV": {"rev-vdW-DF2": -1.53, "r²SCAN+rVV10": -1.65, "optB88-vdW": -1.62, "RPBE": -1.43, "range": "0.22 eV, 14% of their mean size (0.12 eV without RPBE)", "signs": "agree"}, "rates": {"about": "By transition-state theory, at kT/h over the highest in free energy of the top and the two sides, with no tunnelling, diffusion or count of equivalent paths. Where two fragments meet, a constant is per site, and is to be multiplied by both coverages. The adsorbate's atoms vibrate harmonically on a rigid slab, with imaginary modes and those under 50 cm⁻¹ raised to that, which understates the entropy of what is loosely bound.", "°C": [200, 300, 400], "forward": {"rev-vdW-DF2_zero_point_change_to_the_top_eV": -0.03, "rev-vdW-DF2_prefactor_over_the_top_at_300_°C_per_s": "5.3e+12", "log10_rate_constant_per_s": {"rev-vdW-DF2": [12.2, 12.3, 12.4], "r²SCAN+rVV10": [12.1, 12.2, 12.3], "optB88-vdW": [12.6, 12.7, 12.7], "RPBE": [12.3, 12.4, 12.5], "range": [0.5, 0.5, 0.4], "range_without_RPBE": [0.5, 0.5, 0.4]}}, "backward": {"rev-vdW-DF2_zero_point_change_to_the_top_eV": -0.02, "rev-vdW-DF2_prefactor_over_the_top_at_300_°C_per_s": "5.3e+12", "log10_rate_constant_per_s": {"rev-vdW-DF2": [-4.2, -1.2, 0.9], "r²SCAN+rVV10": [-5.7, -2.4, -0.2], "optB88-vdW": [-4.8, -1.7, 0.5], "RPBE": [-3.1, -0.3, 1.7], "range": [2.6, 2.1, 1.9], "range_without_RPBE": [1.5, 1.2, 1.1]}}}, "in_rev-vdW-DF2": {"apart": {"COH*": "C to 2 Al and 2 Ti; O to 1 Al", "C*": "C to 2 Al and 2 Ti", "OH*": "O to 2 Al"}, "along_the_path": {"before": {"eV_against_the_top_on_the_structures_mesh": -0.07, "parting_C1–O2_Å": 1.52, "bonded": "C to 2 Al and 2 Ti; O to 1 Al"}, "top": {"eV_against_the_top_on_the_structures_mesh": 0.0, "parting_C1–O2_Å": 1.77, "bonded": "C to 2 Al and 2 Ti; O to 1 Al"}, "after": {"eV_against_the_top_on_the_structures_mesh": -1.25, "parting_C1–O2_Å": 3.16, "bonded": "C to 2 Al and 2 Ti; O to 1 Al"}}, "at_the_top": {"bonds_to_the_slab_Å": {"C1–Ti(s)": [2.02, 2.04], "C1–Al(s)": [2.03, 2.09], "O2–Al(s)": [1.91]}, "own_bonds_Å": {"C1–O2": 1.77, "O2–H3": 0.98}, "bader_charge_e": -2.24, "bader_charges_e": {"C1": -1.65, "O2": -1.13, "H3": 0.54}, "work_function_eV": {"clean": 4.29, "with_it": 4.24}, "d_band_centre_of_the_bonded_atoms_when_clean_eV": 1.13, "largest_move_of_a_slab_atom_Å": 0.21, "wavenumbers_cm-1": "295i 155 380 418 431 556 699 836 3551", "structure_Å": "C1 0.00 0.00 0.17; O2 0.90 0.02 1.70; H3 0.74 -0.87 2.07; Ti(s) 0.05 -1.44 -1.27; Ti(s) 0.06 1.41 -1.28; Al(s) -2.03 0.00 0.09; Al(s) 2.09 0.00 0.21"}}, "run_times": ["a search for a fragment's poses with the learned potential PET-MAD (87 atoms): 353 s on 16 vCPUs (Intel Xeon).", "a search for a step's saddles with the learned potential PET-MAD (87 atoms): 1,774 s on 16 vCPUs (Intel Xeon).", "rev-vdW-DF2 search for a saddle and its ends in our DFT code, with the learned potential PET-MAD choosing the steps (87 atoms): 321 s on 16 vCPUs (AMD EPYC).", "rev-vdW-DF2 relaxation of a slab in our DFT code (84 atoms): 24 s on 16 vCPUs (AMD EPYC).", "rev-vdW-DF2 single point on a slab in our DFT code, with a search for lower electronic states, 3 runs (84 to 87 atoms): 22 to 260 s each on 16 vCPUs (AMD EPYC).", "r²SCAN+rVV10 single point on a slab in our DFT code, with a search for lower electronic states, 2 runs (84 to 87 atoms): 85 to 116 s each on 16 vCPUs (AMD EPYC).", "optB88-vdW single point on a slab in our DFT code, with a search for lower electronic states, 2 runs (84 to 87 atoms): 35 to 43 s each on 16 vCPUs (AMD EPYC).", "RPBE single point on a slab in our DFT code, with a search for lower electronic states, 2 runs (84 to 87 atoms): 26 to 30 s each on 16 vCPUs (AMD EPYC).", "searches for saddles and their ends with a learned potential, and not DFT (87 atoms): 14 s on one shared H100.", "rev-vdW-DF2 force constants of an adsorbate by finite differences in our DFT code (87 atoms): 220 s on 16 vCPUs (AMD EPYC)."]}